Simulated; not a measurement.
{"formula": "LiTl4Pa3Se8", "space_group": "R-3m", "property": "orbital make-up of the electronic states", "method": {"name": "r²SCAN+rVV10, with Löwdin's projections of the states", "program": "our DFT code", "known_error": "In our tests on 61 crystals, our DFT code and VASP agreed within 0.05 eV on a centre and 1 point on a share nine times in ten, but another choice of orbitals often changes a share by 10 to 60% of itself, and typically moves a centre by 0.1 eV, or by 0.3 for an early metal's d and 0.7 for a metal's p."}, "notes": ["Our DFT code projects the states on free atoms' orbitals, made orthogonal by Löwdin's method, and our own script averages over energy, so counts and shares are approximate.", "A shell's centre is the mean energy of the middle 80% of its filled states, over all its element's atoms, and its marks are the means around their 10% and 90% points. Its count includes its share of the bonds, so a formally empty shell has one too.", "Energies are from the Fermi level, and states are counted down to −12 eV, or −17 for Tl 6s, Tl 6p, Pa 6d and Se 4p. A shell may have gaps between its marks, so its centre is a mean and needn't be a level. Weight in a distant band can pull a mark far out, and the centre too.", "In reality the 5f states of Pa are much changed by spin–orbit coupling and by correlation, which are left out, so their figures are only a rough guide.", "Densities of states are of both spins, and are converged to about 5%, except beside narrow peaks and in dips. Those at the Fermi level are averaged over about 0.1 eV, so beside a steep edge they take in its tail.", "The rest of the states lies in shells that aren't named, such as most elements' outer s, or in no orbital, as between the atoms. Most metals' empty p shells aren't projected on, so their neighbours' counts and shares take in part of that weight.", "The d shell of Pa is wide enough to take in part of the neighbours' states, so its weight in the filled states and at the Fermi level can be too high.", "These states are calculated without spin–orbit coupling, which would split Se 4p and Tl 6p.", "The remaining notes are on the crystal's structure and ground state.", "Few compounds of Pa have been made, so a missing competing phase is likelier than usual.", "A partly filled 5f shell has several states in r²SCAN, and a calculation can end in one that is up to 0.1 eV per atom above the lowest, with another gap and another ranking of the magnetic orders.", "r²SCAN puts the filled 5f levels of protactinium too high and the empty ones too low, which can close a gap.", "r²SCAN+rVV10 can give a metal moments that are too large, or that the real one lacks, and can choose the wrong order."], "caution": "The crystal's structure or ground state is in some doubt; see the notes after the results.", "values": {"filled_shells": {"Tl 6s": {"electrons_per_atom": 1.9, "centre_eV": -5.76, "lower_mark_eV": -7.2, "upper_mark_eV": -2.4}, "Tl 6p": {"electrons_per_atom": 0.9, "centre_eV": null, "lower_mark_eV": null, "upper_mark_eV": -2.4}, "Pa 6d": {"electrons_per_atom": 2.4, "centre_eV": null, "lower_mark_eV": null, "upper_mark_eV": -2.0}, "Pa 5f": {"electrons_per_atom": 1.8, "centre_eV": -1.09, "lower_mark_eV": -3.4, "upper_mark_eV": -0.1}, "Se 4p": {"electrons_per_atom": 4.4, "centre_eV": -3.47, "lower_mark_eV": -5.2, "upper_mark_eV": -2.3}}, "states_at_the_fermi_level_per_eV_per_atom": 0.33, "mean_states_per_eV_per_atom_in_ranges_from_the_fermi_level": {"−1.5 to 0 eV": 0.17, "−0.3 to 0 eV": 0.83, "0 to 0.3 eV": 0.25, "0 to 1.5 eV": 1.3}, "shares_at_the_fermi_level_percent": {"Pa 5f": 65, "Pa 6d": 24, "Se 4p": 5, "Tl 6p": 4, "the rest": 2}, "states_at_the_fermi_level_per_eV_per_atom_of_its_element": {"Tl 6s": 0.002, "Tl 6p": 0.047, "Pa 6d": 0.42, "Pa 5f": 1.14, "Se 4p": 0.034}}, "structure": {"cell": {"a": 8.26, "c": 23.316}, "sites": [["Li", "3a", 0, 0, 0], ["Tl", "3b", 0, 0, 0.5], ["Tl", "9d", 0.5, 0, 0.5], ["Pa", "9e", 0.5, 0, 0], ["Se", "6c", 0, 0, 0.2628], ["Se", "18h", 0.1653, 0.8347, 0.5982]], "relaxed_in": "r²SCAN+rVV10", "starting_structure": "a calculated one from the Alexandria database"}, "ground_state": {"method": "r²SCAN+rVV10", "program": "our DFT code", "energy_above_hull_meV_per_atom": 37, "magnetic_order": "antiferromagnetic", "kind_of_order_is_decided_in_this_method": false}, "notes_on_the_results": {"notes": ["Part of Tl 6p lies far down, among the s bands, which pull its lower mark down to −13.5 eV, and can pull its centre too, which comes out at −5.33 eV, so neither is given as a value.", "Part of Pa 6d lies far down, among the s bands, which pull its lower mark down to −13.5 eV, and can pull its centre too, which comes out at −4.92 eV, so neither is given as a value.", "Within 1.5 eV of the Fermi level the density of states, per eV and atom and averaged over about 0.1 eV, is highest (2.58) at +1.45 eV. Unaveraged, it is under 0.002, as in a gap or a very light band, from about −1.38 to −0.28 eV.", "The remaining notes are on the crystal's structure and ground state.", "The ground state's moments on protactinium are the spins alone, without the orbital moments that spin–orbit coupling brings. The real moments on protactinium, and their order, may be quite different, or they may vanish.", "The magnetic order is undecided, since the lowest states are too close to rank with confidence."]}, "run_times": {"this_property": ["Our DFT code, r²SCAN+rVV10 single point with density of states (32 atoms, 5×5×5 k-mesh, 10×10×10 k-mesh for the density of states, spin-polarised): 14 min on 16 vCPUs (Intel Xeon)."]}}